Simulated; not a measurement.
{"formula": "CuInSeS", "space_group": "R3m", "property": "phonon spectrum", "method": {"name": "harmonic phonons by finite displacements in r²SCAN", "program": "The DFT code for the forces and phonopy 4.13 for the dynamical matrices, with our own scripts for the force constants, their interpolation and the sums", "known_error": "In our tests on crystals that r²SCAN makes metals without moments, the entropy at 298 K was typically 2% from the measured one and at worst 13% too low (13 crystals), the highest optical frequency at Γ, without any longitudinal shift, typically 4% and at worst 14% (14), and the zone's boundary wasn't tested. Those tests had phonopy's usual interpolation, and not this one, which hasn't been tested against measurement. It's least sure for the softest sound waves, which it can make too stiff or too soft, and so for the displacements, above all in layers, chains or molecules."}, "notes": ["The force constants are from frozen waves at 4 distinct wavevectors, on a superlattice that is at least 8 Å across. The softest waves were calculated again with more k-points.", "The electrons are smeared by 0.15 eV, which weakens any anomaly that comes from the Fermi surface.", "On a superlattice under 10 Å across the displacements may be off by 5% or more, since it has few of the long waves on which they rest.", "The sums over the modes are given whether or not the crystal survives to each temperature, and leave out anharmonicity, thermal expansion and the electrons' part.", "The k-points can move a metal's low modes far: in our tests a denser mesh raised one by half in one metal, and made a large imaginary one real in another.", "An instability that the Fermi surface causes between the calculated wavevectors could be missed, as could a weak one to a uniform strain.", "The Debye temperature is that of a Debye spectrum with the same mean frequency, and can lie far from the usual one, which rests on the sound waves.", "Wavevectors q are in the reciprocal axes of the conventional cell.", "The remaining notes are on the crystal's structure and ground state.", "r²SCAN puts Cu's and Ag's filled d levels too high, so such a compound's gap is typically 0.6 to 1.1 eV too narrow, and can close."], "caution": "Some of these results are doubtful; see the notes after them.", "values": {"has_imaginary_modes": false, "highest_frequency_cm-1": 285, "optical_frequencies_at_gamma_cm-1": [41, 41, 113, 185, 185, 229, 236, 236, 264], "frequencies_at_zone_boundary_cm-1": {"q = (0, 0, 3/2)": [29, 29, 40, 40, 97, 98, 187, 187, 206, 239, 239, 284], "q = (0, 1/2, 1)": [45, 48, 63, 70, 134, 146, 193, 197, 226, 245, 263, 272], "q = (1/2, 0, 1/2)": [51, 66, 73, 76, 131, 144, 193, 198, 213, 248, 268, 285]}, "dispersion_cm-1": {"(ζ, 0, 0)": {"ζ = 0": [0, 0, 0, 41, 41, 113, 185, 185, 229, 236, 236, 264], "ζ = 3/8*": [48, 54, 63, 84, 122, 137, 193, 196, 217, 246, 265, 277], "ζ = 3/4*": [44, 56, 57, 81, 103, 117, 190, 193, 212, 243, 259, 274], "ζ = 9/8*": [30, 47, 49, 56, 79, 109, 188, 188, 211, 240, 245, 277], "ζ = 3/2": [45, 48, 63, 70, 134, 146, 193, 197, 226, 245, 263, 272]}, "(ζ, ζ, 0)": {"ζ = 0": [0, 0, 0, 41, 41, 113, 185, 185, 229, 236, 236, 264], "ζ = 1/6*": [38, 55, 67, 84, 102, 124, 189, 196, 217, 246, 263, 267], "ζ = 1/4*": [50, 72, 75, 94, 120, 139, 183, 205, 216, 255, 264, 275], "ζ = 1/3*": [58, 60, 81, 108, 119, 147, 177, 209, 217, 263, 263, 269], "ζ = 1/2": [45, 48, 63, 70, 134, 146, 193, 197, 226, 245, 263, 272]}, "(0, 0, ζ)": {"ζ = 0": [0, 0, 0, 41, 41, 113, 185, 185, 229, 236, 236, 264], "ζ = 3/8*": [11, 11, 30, 41, 41, 113, 186, 186, 225, 236, 236, 268], "ζ = 3/4*": [20, 20, 41, 41, 58, 111, 186, 186, 216, 238, 238, 276], "ζ = 9/8*": [27, 27, 40, 40, 81, 107, 187, 187, 209, 239, 239, 281], "ζ = 3/2": [29, 29, 40, 40, 97, 98, 187, 187, 206, 239, 239, 284]}}, "density_of_states": {"bin_width_cm-1": 20, "percent_of_modes": [0, 2, 13, 14, 5, 5, 8, 3, 1, 13, 10, 2, 9, 14, 1]}, "mean_frequency_cm-1": 156, "mean_frequency_by_element_cm-1": {"Cu": 117, "In": 115, "Se": 155, "S": 237}, "debye_temperature_of_the_mean_frequency_K": 300, "widest_gap_cm-1": 30, "branch_groups": [{"branches": 6, "range_cm-1": [0, 147], "kinetic_energy_percent": {"In": 39, "Cu": 37, "Se": 18}}, {"branches": 3, "range_cm-1": [177, 229], "kinetic_energy_percent": {"Se": 60, "Cu": 25}}, {"branches": 3, "range_cm-1": [236, 285], "kinetic_energy_percent": {"S": 82, "In": 14}}], "zero_point_energy_meV_per_atom": 29.0, "vibrational_free_energy_meV_per_atom": {"50 K": 28, "100 K": 23, "200 K": 0, "298 K": -33, "600 K": -179, "1000 K": -431}, "vibrational_entropy_J_per_K_mol_atoms": {"50 K": 5.7, "100 K": 14.5, "200 K": 28.0, "298 K": 37.1, "600 K": 54.0, "1000 K": 66.7}, "isochoric_heat_capacity_J_per_K_mol_atoms": {"50 K": 8.9, "100 K": 16.4, "200 K": 22.0, "298 K": 23.5, "600 K": 24.6, "1000 K": 24.8}, "isochoric_specific_heat_at_298_K_J_per_g_K": 0.325, "mean_on_site_force_constant_N_per_m": {"Cu": 63, "In": 125, "Se": 134, "S": 113}, "rms_displacement_along_one_axis_at_298_K_Å": {"Cu": 0.139, "In": 0.113, "Se": 0.113, "S": 0.106}, "rms_displacement_along_one_axis_at_0_K_Å": {"Cu": 0.055, "In": 0.043, "Se": 0.044, "S": 0.053}, "rms_displacement_by_axis_at_298_K_Å": {"Cu": {"c": 0.145, "perpendicular to c": 0.135}, "In": {"c": 0.113, "perpendicular to c": 0.113}, "Se": {"c": 0.109, "perpendicular to c": 0.115}, "S": {"c": 0.109, "perpendicular to c": 0.105}}}, "structure": {"cell": {"a": 4.036, "c": 19.575}, "sites": [["Cu", "3a", 0, 0, 0], ["In", "3a", 0, 0, 0.4916], ["Se", "3a", 0, 0, 0.3625], ["S", "3a", 0, 0, 0.881]], "relaxed_in": "r²SCAN", "starting_structure": "a calculated one from the Alexandria database"}, "ground_state": {"method": "r²SCAN", "program": "dft", "energy_above_hull_meV_per_atom": 79, "magnetic_order": "none"}, "notes_on_the_results": {"notes": ["For the interpolation, each force constant is shared among its pair's periodic images, with weights that fall as the seventh power of their distance, and the shares are then adjusted to meet Born and Huang's conditions of rotational invariance and zero stress. That leaves the modes at the superlattice's own wavevectors as they were calculated.", "The zone's boundary is listed only where a wave doubles the cell. The softest mode there has 35% of its kinetic energy on Se, 33% on Cu and 26% on In, and moves the atoms mostly perpendicular to c.", "It's calculated as a metal, without LO–TO splitting, so if the real crystal has a gap, the top of each band of modes may be too low.", "The dispersion's lines are in the reciprocal axes of the conventional cell, and run from Γ up to the wave that doubles the primitive cell. A point with * is interpolated, which is least sure for the lowest branches, and can make a real mode imaginary, or an imaginary one real. On a superlattice under 10 Å across, a low mode with * can be off by half or more, as one was in our test of HfVGe.", "The remaining notes are on the crystal's structure and ground state.", "Another structure of this formula, one from the Materials Project in space group I2_12_12_1, lies 74 meV per atom below the crystal."]}, "run_times": {"this_property": ["r²SCAN single point (4 atoms, 1,568 k-points): 22 s on 4 vCPUs (AMD EPYC).", "r²SCAN single point, 33 runs: from 21 s (4 atoms, 1,568 k-points) to 2.4 min (8 atoms, 1,936 k-points) on 16 vCPUs, summing to 22 min.", "phonopy, phonon spectrum and thermal properties from given force constants (4 atoms): 2 s on 4 vCPUs (AMD EPYC).", "phonopy, phonon spectrum and thermal properties from given force constants (4 atoms): 1 s on 1 vCPU (Intel Xeon).", "phonopy, phonon density of states from given force constants (4 atoms): 1 s on 1 vCPU (Intel Xeon).", "phonopy, phonon dispersion from given force constants (4 atoms): 1 s on 1 vCPU (Intel Xeon).", "Together these used 6.0 vCPU-hours."]}}